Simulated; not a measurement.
{"formula": "Sr6YSc(BO3)6", "space_group": "R-3", "property": "orbital make-up of the electronic states", "method": {"name": "r²SCAN, with Löwdin's projections of the states", "program": "our DFT code", "known_error": "In our tests on 61 crystals, our DFT code and VASP agreed within 0.05 eV on a centre and 1 point on a share nine times in ten, but another choice of orbitals often changes a share by 10 to 60% of itself, and typically moves a centre by 0.1 eV, or by 0.3 for an early metal's d and 0.7 for a metal's p."}, "notes": ["Our DFT code projects the states on free atoms' orbitals, made orthogonal by Löwdin's method, and our own script averages over energy, so counts and shares are approximate.", "A shell's centre is the mean energy of the middle 80% of its filled states, over all its element's atoms, and its marks are the means around their 10% and 90% points. Its count includes its share of the bonds, so a formally empty shell has one too.", "What a shell has below the lowest energy that is counted, as in the 2s bands of N, O and F, is left out, so its count can be short.", "Energies are from the valence-band top, and states are counted down to −12 eV. A shell may have gaps between its marks, so its centre is a mean and needn't be a level. Weight in a distant band can pull a mark far out, and the centre too.", "The shares of the highest filled and the lowest empty state are means over any states that are degenerate with them. Those within 0.3 eV can differ, since a flatter band nearby can outweigh that state.", "The rest of the states lies in shells that aren't named, such as most elements' outer s, or in no orbital, as between the atoms. Most metals' empty p shells aren't projected on, so their neighbours' counts and shares take in part of that weight.", "The empty d shell of Sr is projected on for the shares, and not for the counts.", "The d shells of Sr, Y and Sc are wide enough to take in part of the neighbours' states, so their weight in the filled states can be too high.", "The remaining notes are on the crystal's structure and ground state.", "The gap in r²SCAN is typically 20 to 30% too narrow, by our tests."], "values": {"filled_shells": {"Y 4d": {"electrons_per_atom": 1.1, "centre_eV": -3.04, "lower_mark_eV": -5.3, "upper_mark_eV": -1.0}, "Sc 3d": {"electrons_per_atom": 1.2, "centre_eV": -3.24, "lower_mark_eV": -5.6, "upper_mark_eV": -1.1}, "B 2p": {"electrons_per_atom": 1.0, "centre_eV": -4.04, "lower_mark_eV": -4.7, "upper_mark_eV": -3.1}, "O 2p": {"electrons_per_atom": 5.1, "centre_eV": -2.34, "lower_mark_eV": -5.0, "upper_mark_eV": -0.5}}, "shares_within_0.3_eV_of_the_valence_band_top_percent": {"O 2p": 95, "Sr 4d": 3, "the rest": 2}, "shares_within_0.3_eV_of_the_conduction_band_bottom_percent": {"Sc 3d": 78, "O 2p": 8, "Sr 4d": 6, "B 2p": 3, "Y 4d": 1, "the rest": 4}, "shares_of_the_highest_filled_state_percent": {"O 2p": 96, "Sr 4d": 2, "the rest": 2}, "shares_of_the_lowest_empty_state_percent": {"Sc 3d": 63, "O 2p": 4, "Sr 4d": 2, "Y 4d": 2, "B 2p": 1, "the rest": 28}}, "structure": {"cell": {"a": 12.252, "c": 9.268}, "sites": [["Sr", "18f", 0.0427, 0.4696, 0.3093], ["Y", "3a", 0, 0, 0], ["Sc", "3b", 0, 0, 0.5], ["B", "18f", 0.0574, 0.1968, 0.2385], ["O", "18f", 0.0023, 0.2627, 0.19], ["O", "18f", 0.0381, 0.8739, 0.147], ["O", "18f", 0.0498, 0.164, 0.3829]], "relaxed_in": "r²SCAN", "starting_structure": "a measured one from the Crystallography Open Database"}, "ground_state": {"method": "r²SCAN", "program": "our DFT code", "energy_above_hull_meV_per_atom": 0, "magnetic_order": "none"}, "run_times": {"this_property": ["Our DFT code, r²SCAN single point with density of states, 2 runs (32 atoms, 4×4×4 k-mesh, 8×8×8 k-mesh for the density of states): 54 to 67 s each on 16 vCPUs (Intel Xeon).", "Of these, the runs added for the analysis of the shells used 14 vCPU-minutes.", "Of these, the runs added for the analysis of the band edges used 18 vCPU-minutes."]}}